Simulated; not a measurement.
{"material": "amorphous Ta₆₄Zr₂₂Si₁₄ oxide", "family": "optical oxide films and glasses", "design": {"base": "Ta", "second": "Si", "second_percent": 14, "third": "Zr", "third_percent": 22, "fourth": null, "fourth_percent": 0}, "nominal_atomic_percent": {"O": 69.88, "Si": 4.22, "Ta": 19.28, "Zr": 6.63}, "method": "The learned potential PET-MAD-S 1.6 cooled 6 melts of about 102 atoms (starting temperature 4300 to 4500 K) at 94 to 99 K/ps, with its pressure corrected to DFT's, to 45% of their starting temperature, and then to 300 K in a few ps. r²SCAN+rVV10 then relaxed each glass's atoms and volume at 0 K. Springs kept the hot anions from pairing. So fast a quench leaves more disorder than a real glass has, and the composition may really crystallise or unmix. VASP then calculated the cells in r²SCAN+rVV10 at one k-point, without spin. A cell counts as relaxed if no force is over 0.15 eV/Å. A learned potential proposes how the ions follow a strain or a field, and directions in which it slides are pinned. That can leave one cell's modulus a fifth too high. The moduli are Voigt's averages, an upper bound. Neighbours are counted within 1.32 times the cation's usual distance to its three nearest anions, and their means are over the cations. The mean bond length averages each kind of bond's median. The formation energy is from the elements' crystals and molecules, whose runs had their own cutoff and k-meshes, with no correction. The electrons' responses are plain r²SCAN's. The spectrum is of independent electrons on a finer mesh, with the empty bands raised by HSE06's shift. Tauc's line is fitted where α is 30,000 to 200,000 per cm, and no gap is given where it ends well below the cells' lowest transitions. The index is at 633 nm, from ε∞ in a finite field, with that spectrum's dispersion.", "check_against_measurements": {"summary": "Against measurements on dense films and bulk glasses of oxides and oxynitrides, this method's mean error, and its root-mean-square error in a change, were: density 1% low and 5% (45 cases); Young's modulus 18% low and 21% (29 cases); index 1% high and 3% (34 cases); dielectric constant κ 3% low and 37% (76 cases); Tauc gap 13% low and 23% (31 cases, and 1 with no value). Over amorphous materials of all sorts, they were 1% high and 2% for 50 bond lengths, and 1% high and 13% for 53 coordination numbers. No formation energy or thermal conductivity was compared.", "properties": {"density": {"bar": "met", "least_change_taken_as_resolved": "12%"}, "Young's modulus": {"bar": "missed, with an error in a change of 21% (23% among films), against a bar of 11% and 64% for predicting no change", "least_change_taken_as_resolved": "26%"}, "refractive index": {"bar": "missed, with an error in a change of 4.1% among films, against a bar of 3.5% and 19% for predicting no change", "least_change_taken_as_resolved": "7%"}, "dielectric constant κ": {"bar": "missed, with an error in a change of 37% (45% among films), against a bar of 15% and 90% for predicting no change", "least_change_taken_as_resolved": "57%"}, "Tauc gap": {"bar": "missed, with an error in a change of 23%, against a bar of 9% and 39% for predicting no change", "least_change_taken_as_resolved": "26%"}, "mean bond length": {"bar": "missed, with an error in a change of 2.7% among films, against a bar of 2% and 22% for predicting no change", "least_change_taken_as_resolved": "4%"}, "mean coordination number": {"bar": "missed, with an error in a change of 13% (15% among films), against a bar of 10% and 69% for predicting no change", "least_change_taken_as_resolved": "17%"}}}, "density_g_per_cm3": {"mean": 6.383, "standard_error": 0.1, "cells": 6}, "youngs_modulus_gpa": {"mean": 91.58, "standard_error": 3.608, "cells": 6}, "refractive_index": {"mean": 2.011, "standard_error": 0.02, "cells": 4}, "static_dielectric_constant": {"mean": 15.616, "standard_error": 0.75, "cells": 4}, "tauc_gap_ev": {"mean": 4.822, "standard_error": 0.026, "cells": 4}, "mean_coordination": {"mean": 5.5, "standard_error": 0.031, "cells": 6}, "mean_bond_length_angstrom": {"mean": 1.955, "standard_error": 0.004, "cells": 6}, "formation_energy_ev_per_atom": {"mean": -3.128, "standard_error": 0.009, "cells": 6}, "reuss_lower_bound_on_youngs_modulus_gpa": 79.614, "neighbours": {"O": {"Si": {"number": 0.246, "median_distance_angstrom": 1.629}, "Ta": {"number": 1.557, "median_distance_angstrom": 1.95}, "Zr": {"number": 0.567, "median_distance_angstrom": 2.111}}, "Si": {"O": {"number": 4.038, "median_distance_angstrom": 1.629}}, "Ta": {"O": {"number": 5.636, "median_distance_angstrom": 1.95}}, "Zr": {"O": {"number": 6.05, "median_distance_angstrom": 2.111}}}, "spectrum": {"note": "Near and below the gap it includes the defect states that so fast a quench leaves.", "photon_energy_ev": [3.8, 4.3, 4.8, 5.3, 5.8, 6.3, 6.8, 7.3, 7.8], "epsilon_2": [0.0, 0.0, 0.036, 0.548, 2.197, 3.995, 4.891, 4.93, 4.559]}, "notes_on_the_results": {"remarks": ["HSE06's highest filled and lowest empty levels at Γ, which may be a defect's, lie 4.67, 4.80, 4.74, 4.70 eV apart in the cells. It puts the six levels on each side of the gap 1.06 eV further apart, on average, than r²SCAN does.", "Tauc's line is fitted to the cells' mean r²SCAN spectrum of independent electrons, raised by that much, where α is 30,000 to 200,000 cm⁻¹. α first reaches 10,000 cm⁻¹ at 4.95 eV and 100,000 cm⁻¹ at 5.50 eV.", "The cells' own indices are 1.985, 2.068, 2.001, 1.989, and those cells' mean density is 6.281 g/cm³."]}, "run_times": ["melt and quench on the learned potential PET-MAD-S 1.6 (with VASP's single points, to correct its pressure), 6 runs (96 to 103 atoms): 7,499 to 8,879 s each on 4 vCPUs (AMD EPYC).", "r²SCAN+rVV10 relaxation in VASP, 6 runs (96 to 103 atoms): 305 to 754 s each on 16 vCPUs (AMD EPYC, Intel Xeon).", "r²SCAN response to a field in VASP, 4 runs (96 to 103 atoms): 2,306 to 4,121 s each on 16 vCPUs (AMD EPYC).", "r²SCAN+rVV10 force constants in VASP, 4 runs (96 to 103 atoms): 474 to 856 s each on 16 vCPUs (AMD EPYC, Intel Xeon).", "r²SCAN+rVV10 elastic constants in VASP, 6 runs (96 to 103 atoms): 1,081 to 1,555 s each on 16 vCPUs (AMD EPYC).", "HSE06 levels in VASP, 4 runs (96 to 103 atoms): 205 to 384 s each on 16 vCPUs (AMD EPYC, Intel Xeon).", "r²SCAN optical spectrum in VASP, 4 runs (96 to 103 atoms): 572 to 1,172 s each on 16 vCPUs (AMD EPYC, Intel Xeon).", "r²SCAN response to a field in VASP (again, by damped steps, as the Born charges had missed their sum rule) (96 atoms): 2,810 s on 16 vCPUs (AMD EPYC)."]}